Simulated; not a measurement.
{"formula": "Fe2VSe4", "space_group": "C2/m", "property": "orbital make-up of the electronic states", "method": {"name": "r²SCAN, with Löwdin's projections of the states", "program": "our DFT code", "known_error": "In our tests on 61 crystals, our DFT code and VASP agreed within 0.05 eV on a centre and 1 point on a share nine times in ten, but another choice of orbitals often changes a share by 10 to 60% of itself, and typically moves a centre by 0.1 eV, or by 0.3 for an early metal's d and 0.7 for a metal's p."}, "notes": ["Our DFT code projects the states on free atoms' orbitals, made orthogonal by Löwdin's method, and our own script averages over energy, so counts and shares are approximate.", "A shell's centre is the mean energy of the middle 80% of its filled states, over all its element's atoms, and its marks are the means around their 10% and 90% points. Its count includes its share of the bonds, so a formally empty shell has one too.", "Energies are from the Fermi level, and states are counted down to −12 eV, or −17 for V 3d and Se 4p. A shell may have gaps between its marks, so its centre is a mean and needn't be a level. Weight in a distant band can pull a mark far out, and the centre too.", "Densities of states are of both spins, and are converged to about 5%, except beside narrow peaks and in dips. Those at the Fermi level are averaged over about 0.1 eV, so beside a steep edge they take in its tail.", "The rest of the states lies in shells that aren't named, such as most elements' outer s, or in no orbital, as between the atoms. Most metals' empty p shells aren't projected on, so their neighbours' counts and shares take in part of that weight.", "These states are calculated without spin–orbit coupling, which would split Se 4p.", "The remaining notes are on the crystal's structure and ground state.", "Without a U, r²SCAN can turn an insulating sulfide or selenide with moments into a metal, as r²SCAN did GaV₄S₈ in our tests, though most such metals had no gap in HSE06 either.", "r²SCAN can give a metal moments that are too large, or that the real one lacks, and can choose the wrong order."], "caution": "The crystal's structure or ground state is in some doubt; see the notes after the results.", "values": {"filled_shells": {"Fe 3d": {"electrons_per_atom": 6.4, "centre_eV": -3.77, "lower_mark_eV": -5.4, "upper_mark_eV": -1.1}, "V 3d": {"electrons_per_atom": 3.8, "centre_eV": -1.89, "lower_mark_eV": -5.0, "upper_mark_eV": -0.4}, "Se 4p": {"electrons_per_atom": 4.6, "centre_eV": -3.48, "lower_mark_eV": -5.7, "upper_mark_eV": -1.3}}, "states_at_the_fermi_level_per_eV_per_atom": 0.28, "mean_states_per_eV_per_atom_in_ranges_from_the_fermi_level": {"−1.5 to 0 eV": 0.58, "−0.3 to 0 eV": 0.26, "0 to 0.3 eV": 0.48, "0 to 1.5 eV": 0.81}, "shares_at_the_fermi_level_percent": {"Se 4p": 37, "V 3d": 36, "Fe 3d": 24, "the rest": 3}, "states_at_the_fermi_level_per_eV_per_atom_of_its_element": {"Fe 3d": 0.23, "V 3d": 0.72, "Se 4p": 0.18}}, "structure": {"cell": {"a": 14.713, "b": 3.462, "c": 7.011, "beta": 126.35}, "sites": [["Fe", "4i", 0.2362, 0, 0.3243], ["V", "2a", 0, 0, 0], ["Se", "4i", 0.117, 0, 0.462], ["Se", "4i", 0.3721, 0, 0.0062]], "relaxed_in": "r²SCAN", "starting_structure": "a calculated one from the Materials Project"}, "ground_state": {"method": "r²SCAN", "program": "our DFT code", "energy_above_hull_meV_per_atom": 79, "magnetic_order": "antiferromagnetic"}, "notes_on_the_results": {"notes": ["Within 1.5 eV of the Fermi level the density of states, per eV and atom and averaged over about 0.1 eV, is highest (1.18) at +0.90 eV. It stays above half of that from +0.33 to +1.43 eV. Within 1.5 eV of the Fermi level it is lowest (0.25) at −0.05 eV.", "The remaining notes are on the crystal's structure and ground state.", "Another structure of this formula, one from the Materials Project in space group Cm, lies 12 meV per atom below the crystal.", "In its magnetic order, a distortion strains the crystal by up to 0.8% and shifts atoms by up to 0.07 Å, which is averaged out in the structure that is given."]}, "run_times": {"this_property": ["Our DFT code, r²SCAN single point with density of states (14 atoms, 252 k-points, 1,452-point k-mesh for the density of states, spin-polarised): 2.9 min on 16 vCPUs (AMD EPYC)."]}}